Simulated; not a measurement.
{"formula": "SrFe6Ge6", "space_group": "P6/mmm", "property": "plasma frequency and Fermi velocity", "method": {"name": "r²SCAN", "program": "The DFT code and BoltzTraP2 26.3.1", "known_error": "In our tests on 28 metals, its plasma frequencies missed the measured ones by 13% in the median and were mostly too high, most of all in the magnets Fe and FeSn, at 1.7 and 2.6 times the measured."}, "notes": ["BoltzTraP2 interpolated the bands from 1440 irreducible k-points. The sums over the Fermi surface are at 300 K, without spin–orbit coupling. The plasma frequency is Drude's, unscreened. All electrons are taken to have one mean free path λ, which isn't calculated. Correlations that make electrons heavier are left out.", "These are the figures of the magnetic order that is given, and can change much with that order.", "The remaining notes are on the crystal's structure and ground state.", "r²SCAN puts the magnetic metals Cr, Fe and Co too low in energy beside many of their compounds, so one that has been made can seem unstable, most of all where that element is among its competing phases.", "r²SCAN can give a metal moments that are too large, or that the real one lacks, and can choose the wrong order."], "structure": {"cell": {"a": 5.181, "c": 8.24}, "sites": [["Sr", "1a", 0, 0, 0], ["Fe", "6i", 0.5, 0, 0.253], ["Ge", "2c", "1/3", "2/3", 0], ["Ge", "2d", "1/3", "2/3", 0.5], ["Ge", "2e", 0, 0, 0.3501]], "relaxed_in": "r²SCAN", "starting_structure": "a guess, made by putting other elements into another crystal's structure, and relaxing or resizing it with learned potentials"}, "values": {"plasma_frequency_eV": 1.8, "rms_fermi_velocity_1e5_m_per_s": 2.72, "resistivity_times_mean_free_path_1e-16_ohm_m2": 43.4, "lowest_plasma_frequency_eV": 1.62, "highest_plasma_frequency_eV": 1.88, "resistivity_times_mean_free_path_along_best_axis_1e-16_ohm_m2": 40.8, "resistivity_times_mean_free_path_along_worst_axis_1e-16_ohm_m2": 49.5}, "ground_state": {"method": "r²SCAN", "program": "dft", "energy_above_hull_meV_per_atom": 102, "magnetic_order": "antiferromagnetic"}, "notes_on_the_results": {"notes": ["The plasma frequency is 1.88 eV in the ab plane and 1.62 along c, with a root mean square of 1.80. On their own k-mesh, these sums have 0.25 states per eV and atom at the Fermi level.", "The resistivity times λ is 40.8 × 10⁻¹⁶ Ω m² in the ab plane and 49.5 along c, with a harmonic mean of 43.4."]}, "run_times": {"this_property": ["r²SCAN single point with band energies, 11 runs (13 atoms, 600 k-points, spin-polarised): from 40 s (bands at 105 k-points) to 2.8 min (bands at 320 k-points) on 16 vCPUs (Intel Xeon), summing to 18 min.", "BoltzTraP2, band interpolation and Boltzmann transport, 5 runs (13 atoms): from 4 s (12 bands, 222 irreducible k-points) to 19 s (12 bands, 1,440 irreducible k-points) on 4 vCPUs, summing to 43 s.", "Together these used 4.8 vCPU-hours."]}}